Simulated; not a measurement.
{"formula": "ScMgMo", "space_group": "P4/nmm", "property": "orbital make-up of the electronic states", "method": {"name": "r²SCAN, with Löwdin's projections of the states", "program": "our DFT code", "known_error": "In our tests on 61 crystals, our DFT code and VASP agreed within 0.05 eV on a centre and 1 point on a share nine times in ten, but another choice of orbitals often changes a share by 10 to 60% of itself, and typically moves a centre by 0.1 eV, or by 0.3 for an early metal's d and 0.7 for a metal's p."}, "notes": ["Our DFT code projects the states on free atoms' orbitals, made orthogonal by Löwdin's method, and our own script averages over energy, so counts and shares are approximate.", "A shell's centre is the mean energy of the middle 80% of its filled states, over all its element's atoms, and its marks are the means around their 10% and 90% points. Its count includes its share of the bonds, so a formally empty shell has one too.", "Energies are from the Fermi level, and states are counted down to −17 eV. A shell may have gaps between its marks, so its centre is a mean and needn't be a level. Weight in a distant band can pull a mark far out, and the centre too.", "Densities of states are of both spins, and are converged to about 5%, except beside narrow peaks and in dips. Those at the Fermi level are averaged over about 0.1 eV, so beside a steep edge they take in its tail.", "The rest of the states lies in shells that aren't named, such as most elements' outer s, or in no orbital, as between the atoms. Most metals' empty p shells aren't projected on, so their neighbours' counts and shares take in part of that weight.", "The d shell of Sc is wide enough to take in part of the neighbours' states, so its weight in the filled states and at the Fermi level can be too high."], "structure": {"origin_choice": 2, "cell": {"a": 3.221, "c": 11.75}, "sites": [["Sc", "2c", 0.25, 0.25, 0.2108], ["Mg", "2c", 0.25, 0.25, 0.5901], ["Mo", "2c", 0.25, 0.25, 0.9414]], "relaxed_in": "r²SCAN", "starting_structure": "a calculated one from the Alexandria database"}, "values": {"filled_shells": {"Sc 3d": {"electrons_per_atom": 1.9, "centre_eV": -1.34, "lower_mark_eV": -3.1, "upper_mark_eV": -0.2}, "Mo 4d": {"electrons_per_atom": 5.4, "centre_eV": -2.05, "lower_mark_eV": -3.6, "upper_mark_eV": -0.5}}, "states_at_the_fermi_level_per_eV_per_atom": 0.65, "mean_states_per_eV_per_atom_in_ranges_from_the_fermi_level": {"−1.5 to 0 eV": 0.9, "−0.3 to 0 eV": 0.92, "0 to 0.3 eV": 0.45, "0 to 1.5 eV": 0.78}, "shares_at_the_fermi_level_percent": {"Sc 3d": 35, "Mo 4d": 32, "the rest": 33}, "states_at_the_fermi_level_per_eV_per_atom_of_its_element": {"Sc 3d": 0.68, "Mo 4d": 0.63}}, "ground_state": {"method": "r²SCAN", "program": "our DFT code", "energy_above_hull_meV_per_atom": 0, "magnetic_order": "none"}, "notes_on_the_results": {"notes": ["Within 1.5 eV of the Fermi level the density of states, per eV and atom and averaged over about 0.1 eV, is highest (1.25) at +1.10 eV. Within 1.5 eV of the Fermi level it is lowest (0.36) at +0.25 eV."]}, "run_times": {"this_property": ["Our DFT code, r²SCAN single point with density of states (6 atoms, 363 k-points, 2,400-point k-mesh for the density of states): 25 s on 4 vCPUs (AMD EPYC)."]}}